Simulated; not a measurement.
{"material": "Fm-3m NiSi₂(111) on P6₃/mmc CuS(0001)", "family": "joints between two conductors", "design": {"substrate": "CuS", "film": "NiSi2", "fit": 1}, "method": "One abrupt interface between two stoichiometric slabs in vacuum, at 0 K, with the film strained to the substrate. Indices are on the axes of each space group's standard setting. Each crystal was relaxed beforehand in r²SCAN+rVV10 in VASP. The learned potential PET-MAD ranked its faces and endings, and with D3 chose the arrangement, and but for magnetic metals and some other magnets set the film's thinning and inner displacements and each slab's far face, which DFT holds as they are. r²SCAN+rVV10 in our DFT code (PAW, 480 eV, dipole correction) relaxed up to 6 Å on each side of the interface, and the same atoms of each slab alone, for up to three pairs of endings. The values are those of the pair with the highest work of separation less the cost of its two cuts, which is the potential's less what the bare slabs gain in DFT.", "check_against_measurements": {"summary": "The works were compared with published values for 30 pairs. The 6 pairs of solid elements, whose values rest on estimated surface energies, were 0.27 J/m² off (root mean square), but the 24 of a metal on a carbide, nitride or boride, mostly measured as liquid drops and then raised by 28% (the median by which the solid metals' calculated surface energies exceed their liquids' measured surface tensions), were 1.3 J/m² too high on average, and their differences hardly beat predicting none (1.15 against 1.26 J/m²). The work functions of 41 faces, nearly all of elements, were 0.31 eV off, and 0.11 eV too low on average. Works between other compounds, and the distance, are unchecked. About a fifth of the library was added after this comparison: most of its magnets, ordered alloys and semimetals, every crystal of over 24 atoms, and those with Pr, Nd or a noble gas.", "properties": {"work of separation": {"bar": "missed, with an error in a change of 1.18 J/m², against a bar of 0.45 and 1.44 for predicting no change", "least_change_taken_as_resolved": "1.45 J/m²"}, "contact potential": {"bar": "missed, with an error in a change of 0.41 eV, against a bar of 0.30 and 0.82 for predicting no change", "least_change_taken_as_resolved": "0.45 eV"}}}, "warnings": ["Nothing tests how far the two crystals would react in time, or whether this interface could be grown. Other faces, endings or oxygen contents can give very different values."], "substrate": {"formula": "CuS", "space_group": "P6_3/mmc", "lattice_lengths_A": [3.755, 3.755, 16.253], "face": "(0001)", "cells_in_the_ending": 1, "outer_planes_before_relaxing": "CuS, Cu at 2.3 Å", "on_the_relaxed_bare_face": "each element's outermost atom lies at a depth of 0.0 Å for S and 0.0 Å for Cu", "bare_work_function_eV": 5.63}, "film": {"formula": "NiSi2", "space_group": "Fm-3m", "lattice_lengths_A": [5.375, 5.375, 5.375], "face": "(111)", "cells_in_the_ending": 1, "outer_planes_before_relaxing": "Si, Ni at 0.8 Å, Si at 1.6 Å", "on_the_relaxed_bare_face": "each element's outermost atom lies at a depth of 0.0 Å for Si and 0.7 Å for Ni", "note": "The lattice lengths are the unstrained crystal's, and the bare levels the strained film's.", "bare_work_function_eV": 4.58}, "fit": "1 cell of NiSi₂(111) on 1 of CuS(0001), with [1-10] along [11-20], in 12.2 Å² and 24 atoms; the film is strained by −1.2% and −1.2% in the plane and +1.0% along its normal", "values": {"work_of_separation_J_per_m2": 1.79, "shortest_distance_across_A": 2.29, "contact_potential_eV": -1.05}, "standard_errors": {"contact_potential_eV": 0.93, "shortest_distance_across_A": 0.1}, "definitions": {"work_of_separation_J_per_m2": "The energy to part the interface into two relaxed slabs, with the film still strained.", "shortest_distance_across_A": "The shortest distance between an atom of the substrate and one of the film.", "contact_potential_eV": "The film's work function less the substrate's, on the bare faces that join.", "standard_errors": "Rough allowances for tied endings, a field in a slab, charge in r²SCAN's bands or a semimetal's gap on the k-mesh. They aren't statistical, and leave out the method's own error."}, "search": ["the learned potential PET-MAD, with D3's dispersion, relaxed 32 placings of 2 pairs of endings, and has a work of separation of 2.24 J/m² for this one", "CuS ends, before relaxing and in one cell of its face, in CuS, Cu at 2.3 Å", "NiSi₂ ends, before relaxing and in one cell of its face, in Si, Ni at 0.8 Å, Si at 1.6 Å"], "other_endings": ["in the same DFT with CuS ending in Cu, S at 0.7 Å, S at 2.8 Å, which ranks 0.00 J/m² behind: contact potential +0.81 eV and work of separation 1.80 J/m², with a bare work function of 3.77 eV for CuS and Ni–Cu nearest across (its joined cell's furthest atom, of Cu, moved 0.20 Å)", "another pair of endings ties with the first, in this ranking or in the potential's alone, so its values could have come first"], "bonding": "shortest distance across 2.29 Å (Si–S, the film's atom first); contacts within 1.17 times their covalent radii and 0.7 Å of both atoms' shortest: Si–S 8.2 per nm² at 2.29 Å, Ni–Cu 8.2 per nm² at 2.43 Å, Si–Cu 24.6 per nm² at 2.58–2.67 Å", "structure": {"cell_A": [[3.755, 0.0, 0.0], [-1.877, 3.252, 0.0], [0.0, 0.0, 40.32]], "symbols": "Cu S S Cu Cu S Cu S S Cu Cu S Si Ni Si Si Ni Si Si Ni Si Si Ni Si", "substrate_atoms": 12, "positions_from_the_learned_potential_A": [[-0.03, 2.16, 6.84], [1.85, 3.24, 7.04], [3.73, 0.0, 9.23], [1.85, 1.08, 9.91], [0.0, 2.17, 12.22], [1.88, 1.08, 12.22], [1.88, 1.08, 14.54], [0.0, 0.0, 15.24], [3.75, 0.0, 17.36], [-0.0, 2.17, 17.91], [1.83, 1.14, 21.03], [-0.05, 2.22, 20.25], [1.85, 3.23, 33.48], [1.85, 1.06, 32.7], [-0.03, 2.14, 31.96], [1.85, 1.06, 30.41], [-0.03, 2.14, 29.59], [1.85, 3.22, 28.82], [-0.03, 2.14, 27.27], [1.85, 3.22, 26.51], [1.85, 1.06, 25.69], [1.85, 3.23, 24.15], [1.85, 1.06, 23.45], [-0.03, 2.15, 22.5]], "relaxed_positions_A": [[-0.03, 2.16, 6.84], [1.85, 3.24, 7.04], [3.73, 0.0, 9.23], [1.85, 1.08, 9.91], [0.0, 2.17, 12.22], [1.88, 1.08, 12.22], [1.88, 1.08, 14.54], [0.0, 0.0, 15.24], [3.75, -0.0, 17.35], [0.0, 2.16, 17.94], [1.86, 1.13, 21.07], [-0.02, 2.21, 20.24], [1.86, 3.23, 33.57], [1.86, 1.06, 32.8], [-0.02, 2.14, 32.06], [1.86, 1.06, 30.51], [-0.02, 2.14, 29.69], [1.86, 3.23, 28.92], [-0.03, 2.14, 27.37], [1.85, 3.23, 26.6], [1.85, 1.06, 25.75], [1.85, 3.23, 24.22], [1.85, 1.05, 23.49], [-0.03, 2.15, 22.53]], "largest_force_eV_per_A": 0.013}, "run_times": ["structure search with the learned potential PET-MAD and D3 (24 atoms): 79 s on 16 vCPUs (AMD EPYC).", "r²SCAN+rVV10 relaxation of a slab in our DFT code, 5 runs (12 to 24 atoms): 23 to 65 s each on 16 vCPUs (AMD EPYC).", "r²SCAN+rVV10 single point of a slab in our DFT code, 5 runs (12 to 24 atoms): 8 to 47 s each on 16 vCPUs (AMD EPYC, Intel Xeon)."]}